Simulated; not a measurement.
{"formula": "Na3PaU2Te6", "space_group": "C2/m", "property": "electric field gradients and quadrupole couplings", "method": {"name": "r²SCAN+rVV10", "program": "dft", "known_error": "In our tests on 74 crystals, none a known magnet or with a U, 83 quadrupole couplings lay typically 10% from the measured ones, but small ones can be far off, and in four salts with nearly degenerate d orbitals Fe's Mössbauer splittings were mostly 1.6 to 3 times too large."}, "notes": ["The gradients are for atoms at rest. Vzz is the tensor's principal value of largest size. A coupling is the size of eQVzz/h, for the isotope's tabulated quadrupole moment Q (Stone, IAEA, INDC(NDS)-0833, 2021). A site's number counts its element's sites in the structure's order.", "Spin–orbit coupling is left out, which can move the gradients at and beside Pa, U and Te. In our tests it moved some heavy elements' by next to nothing, and Bi's in Bi₂Se₃ by over half.", "The gradients are those of the magnetic state, whose order, uneven filling of the orbitals or slight distortion can give a site a gradient or an asymmetry that the structure's symmetry forbids. Where it makes a site's atoms differ, the largest is given. An NQR line leaves out the hyperfine field of that order, which would split it.", "The remaining notes are on the crystal's structure and ground state.", "Few compounds of Pa have been made, so a missing competing phase is likelier than usual.", "A partly filled 5f shell has several states in r²SCAN, and a calculation can end in one that is up to 0.1 eV per atom above the lowest, with another gap and another ranking of the magnetic orders. In our tests, r²SCAN's volumes for metals with moments on uranium, plutonium or americium ran from 6% too small to 15% too large.", "The ground state's moments on protactinium and uranium are the spins alone, without the orbital moments that spin–orbit coupling brings. The real moments on protactinium and uranium, and their order, may be quite different, and in many such metals they vanish.", "DFT can miss strong correlation in the 5f bands of protactinium and uranium, so the real states at the Fermi level may be quite different.", "r²SCAN+rVV10 can give a metal moments that are too large, or that the real one lacks, and can choose the wrong order."], "caution": "Some of these results are doubtful; see the notes after them.", "structure": {"cell": {"a": 7.604, "b": 13.269, "c": 8.001, "beta": 108.69}, "sites": [["Na", "2a", 0, 0, 0], ["Na", "4g", 0, 0.3319, 0], ["Pa", "2d", 0, 0.5, 0.5], ["U", "4h", 0, 0.1657, 0.5], ["Te", "4i", 0.2516, 0, 0.745], ["Te", "8j", 0.2461, 0.3347, 0.7438]], "relaxed_in": "r²SCAN+rVV10", "starting_structure": "a calculated one from the Alexandria database"}, "values": {"sites": {"Na1": {"Vzz_1e21_V_per_m2": -0.07, "asymmetry": 0.31, "Vzz_axis": "at 46° to its shortest bond (to Te)", "isotope": "23Na", "quadrupole_coupling_size_MHz": 0.181, "highest_NQR_line_MHz": 0.092}, "Na2": {"Vzz_1e21_V_per_m2": -0.07, "asymmetry": 0.18, "Vzz_axis": "along c", "isotope": "23Na", "quadrupole_coupling_size_MHz": 0.173, "highest_NQR_line_MHz": 0.087}, "Pa": {"Vzz_1e21_V_per_m2": null}, "U": {"Vzz_1e21_V_per_m2": null}, "Te1": {"Vzz_1e21_V_per_m2": -0.79, "asymmetry": 0.6}, "Te2": {"Vzz_1e21_V_per_m2": 0.74, "asymmetry": 0.71}}}, "ground_state": {"method": "r²SCAN+rVV10", "program": "dft", "energy_above_hull_meV_per_atom": 8, "magnetic_order": "antiferromagnetic", "kind_of_order_is_decided_in_this_method": false}, "notes_on_the_results": {"notes": ["In 10²¹ V/m², Vzz comes out as −10.4 (asymmetry 0.02) at Pa and +1.03 (asymmetry 0.16) at U. That isn't given as a value, since the f shell may be partly filled, and this calculation can't be relied on for which of its orbitals are filled.", "At Te1 and Te2, a coarser mesh of k-points may change the gradient by up to a quarter, or by 0.04 × 10²¹ V/m² where it is small.", "The remaining notes are on the crystal's structure and ground state.", "The magnetic order is undecided, since the lowest states are too close to rank with confidence.", "Spin–orbit coupling takes the ground state's density of states at the Fermi level from 0.27 to 0.34 per eV per atom."]}, "run_times": {"this_property": ["r²SCAN+rVV10 single point with electric field gradients, 2 runs (24 atoms, spin-polarised): 4.0 min (147 k-points) and 6.8 min (300 k-points) on 16 vCPUs."]}}